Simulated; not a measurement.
{"formula": "Cr5MnRh6", "space_group": "Cmmm", "property": "plasma frequency and Fermi velocity", "method": {"name": "r²SCAN", "program": "The DFT code and BoltzTraP2 26.3.1", "known_error": "In our tests on 28 metals, its plasma frequencies missed the measured ones by 13% in the median and were mostly too high, most of all in the magnets Fe and FeSn, at 1.7 and 2.6 times the measured."}, "notes": ["The sums over the Fermi surface are at 300 K, without spin–orbit coupling. The plasma frequency is Drude's, unscreened. All electrons are taken to have one mean free path λ, which isn't calculated. Correlations that make electrons heavier are left out.", "These are the figures of the magnetic order that is given, and can change much with that order.", "The remaining notes are on the crystal's structure and ground state.", "r²SCAN can give a metal moments that are too large, or that the real one lacks, and can choose the wrong order.", "r²SCAN's large moments on Cr made several metals' volumes over 5% too large in our tests."], "caution": "Some of these results are doubtful; see the notes after them.", "values": {"plasma_frequency_eV": 4.33, "rms_fermi_velocity_1e5_m_per_s": 3.11, "resistivity_times_mean_free_path_1e-16_ohm_m2": 9.07, "lowest_plasma_frequency_eV": 4.11, "highest_plasma_frequency_eV": 4.46, "resistivity_times_mean_free_path_along_best_axis_1e-16_ohm_m2": 8.47, "resistivity_times_mean_free_path_along_worst_axis_1e-16_ohm_m2": 10.2}, "structure": {"cell": {"a": 3.858, "b": 11.594, "c": 7.306}, "sites": [["Cr", "2a", 0, 0, 0], ["Cr", "4i", 0, 0.3323, 0], ["Cr", "4j", 0, 0.333, 0.5], ["Mn", "2d", 0, 0, 0.5], ["Rh", "4l", 0, 0.5, 0.2488], ["Rh", "8n", 0, 0.1664, 0.2496]], "relaxed_in": "r²SCAN", "starting_structure": "a calculated one from the Alexandria database"}, "ground_state": {"method": "r²SCAN", "program": "dft", "energy_above_hull_meV_per_atom": 0, "magnetic_order": "antiferromagnetic"}, "notes_on_the_results": {"notes": ["The plasma frequency is 4.46 eV along a, 4.40 along c and 4.11 along b, with a root mean square of 4.33. On their own k-mesh, these sums have 1.01 states per eV and atom at the Fermi level.", "The resistivity times λ is 8.47 × 10⁻¹⁶ Ω m² along a, 8.72 along c and 10.2 along b, with a harmonic mean of 9.07.", "A check of the slopes at some points suggests that the interpolation makes the plasma frequency about 3% too low."]}, "run_times": {"this_property": ["r²SCAN single point with band energies, 113 runs (24 atoms, 270 k-points, spin-polarised): from 45 s (bands at 50 k-points) to 2.5 min (bands at 230 k-points) on 16 vCPUs (AMD EPYC), summing to 3.4 h.", "BoltzTraP2, band interpolation and Boltzmann transport, 5 runs (24 atoms, 40 bands): from 8 s (50 irreducible k-points) to 37 s (1,938 irreducible k-points) on 4 vCPUs (AMD EPYC), summing to 75 s.", "BoltzTraP2, band interpolation and Boltzmann transport, 2 runs (24 atoms, 40 bands): 2.1 min (5,229 irreducible k-points) and 25 min (14,076 irreducible k-points) on 32 vCPUs (AMD EPYC).", "Together these used 69 vCPU-hours."]}}